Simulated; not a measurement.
{"formula": "Mg5NbRh6", "space_group": "Cmmm", "property": "electric field gradients and quadrupole couplings", "method": {"name": "r²SCAN", "program": "dft", "known_error": "In our tests on 74 crystals, 83 quadrupole couplings of various elements lay typically 10% from the measured ones, and within 25% four times in five, though small ones can be far off."}, "notes": ["The gradients are for atoms at rest. Vzz is the tensor's principal value of largest size. A coupling is the size of eQVzz/h, for the isotope's tabulated quadrupole moment Q (Stone, IAEA, INDC(NDS)-0833, 2021). A site's number counts its element's sites in the structure's order."], "caution": "Some of these results are doubtful; see the notes after them.", "structure": {"cell": {"a": 4.389, "b": 13.101, "c": 6.227}, "sites": [["Mg", "2a", 0, 0, 0], ["Mg", "4i", 0, 0.3331, 0], ["Mg", "4j", 0, 0.3292, 0.5], ["Nb", "2d", 0, 0, 0.5], ["Rh", "4l", 0, 0.5, 0.2567], ["Rh", "8n", 0, 0.1623, 0.2529]], "relaxed_in": "r²SCAN", "starting_structure": "a calculated one from the Alexandria database"}, "values": {"sites": {"Mg1": {"Vzz_1e21_V_per_m2": 0.59, "asymmetry": 0.61, "isotope": "25Mg", "quadrupole_coupling_size_MHz": 2.86, "highest_NQR_line_MHz": 0.807}, "Mg2": {"Vzz_1e21_V_per_m2": -0.28, "asymmetry": 0.5, "isotope": "25Mg", "quadrupole_coupling_size_MHz": 1.37, "highest_NQR_line_MHz": 0.393}, "Mg3": {"Vzz_1e21_V_per_m2": 0.11, "asymmetry": 0.88, "isotope": "25Mg", "quadrupole_coupling_size_MHz": 0.51, "highest_NQR_line_MHz": 0.138}, "Nb": {"Vzz_1e21_V_per_m2": -0.81, "asymmetry": 0.27, "Vzz_axis": "along c", "isotope": "93Nb", "quadrupole_coupling_size_MHz": 6.25, "highest_NQR_line_MHz": 1.03}, "Rh1": {"Vzz_1e21_V_per_m2": -4.57, "asymmetry": 0.18}, "Rh2": {"Vzz_1e21_V_per_m2": 5.21, "asymmetry": 0.16}}}, "ground_state": {"method": "r²SCAN", "program": "dft", "energy_above_hull_meV_per_atom": 0, "magnetic_order": "none"}, "notes_on_the_results": {"notes": ["At Nb, a coarser mesh of k-points changes the gradient by 18%.", "By Löwdin's projections, Nb's d orbitals hold 4.12 electrons, and dxy + dx²−y² − (dxz + dyz)/2 − dz² is +0.01, with z along the axis of Vzz. These counts move charge from anions to cations, so they compare only between sites with like neighbours, and to about 0.03 electron. A positive imbalance makes Vzz more positive, but uneven p orbitals, which aren't counted, often outweigh it.", "At Mg1, Mg2, Mg3, Rh1 and Rh2, a coarser mesh of k-points may change the gradient by up to a quarter, or by 0.04 × 10²¹ V/m² where it is small.", "Where the asymmetry is near 1, Vzz's sign and axis say little."]}, "run_times": {"this_property": ["r²SCAN single point with electric field gradients (12 atoms, 1,050 k-points): 15 s on 16 vCPUs (AMD EPYC).", "r²SCAN single point with electric field gradients (12 atoms, 480 k-points): 25 s on 4 vCPUs (AMD EPYC).", "r²SCAN single point (12 atoms, 480 k-points): 36 s on 4 vCPUs (AMD EPYC).", "Together these used 8.1 vCPU-minutes."]}}